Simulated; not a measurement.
{"formula": "C16H6F10N2", "space_group": "P-1", "property": "orbital make-up of the electronic states", "method": {"name": "r²SCAN+rVV10, with Löwdin's projections of the states", "program": "our DFT code", "known_error": "In our tests on 61 crystals, our DFT code and VASP agreed within 0.05 eV on a centre and 1 point on a share nine times in ten, but another choice of orbitals often changes a share by 10 to 60% of itself, and typically moves a centre by 0.1 eV, or by 0.3 for an early metal's d and 0.7 for a metal's p."}, "notes": ["Our DFT code projects the states on free atoms' orbitals, made orthogonal by Löwdin's method, and our own script averages over energy, so counts and shares are approximate.", "A shell's centre is the mean energy of the middle 80% of its filled states, over all its element's atoms, and its marks are the means around their 10% and 90% points. Its count includes its share of the bonds, so a formally empty shell has one too.", "Energies are from the valence-band top, and states are counted down to −12 eV. A shell may have gaps between its marks, so its centre is a mean and needn't be a level. Weight in a distant band can pull a mark far out, and the centre too.", "The shares of the highest filled and the lowest empty state are means over any states that are degenerate with them. Those within 0.3 eV can differ, since a flatter band nearby can outweigh that state.", "The rest of the states lies in shells that aren't named, such as most elements' outer s, or in no orbital, as between the atoms.", "The remaining notes are on the crystal's structure and ground state.", "In a crystal of molecules, the gap in r²SCAN+rVV10 was typically 35 to 45% narrower than by G₀W₀ in our tests."], "caution": "Some of these results are doubtful; see the notes after them.", "structure": {"cell": {"a": 6.114, "b": 7.449, "c": 8.252, "alpha": 91.69, "beta": 107.78, "gamma": 98.97}, "sites": [["C", "2i", 0.0033, 0.4321, 0.0651], ["C", "2i", 0.1966, 0.8312, 0.8623], ["C", "2i", 0.2095, 0.4574, 0.2219], ["C", "2i", 0.2053, 0.7945, 0.6973], ["C", "2i", 0.2418, 0.015, 0.9227], ["C", "2i", 0.2524, 0.9332, 0.5977], ["C", "2i", 0.2827, 0.1545, 0.8234], ["C", "2i", 0.2894, 0.1137, 0.6603], ["H", "2i", 0.2154, 0.3345, 0.2896], ["H", "2i", 0.2025, 0.5701, 0.307], ["H", "2i", 0.3689, 0.4938, 0.1886], ["N", "2i", 0.1714, 0.6994, 0.9735], ["F", "2i", 0.1743, 0.6222, 0.6335], ["F", "2i", 0.2415, 0.0584, 0.0808], ["F", "2i", 0.2583, 0.8938, 0.4403], ["F", "2i", 0.3131, 0.3277, 0.8831], ["F", "2i", 0.3273, 0.2476, 0.5637]], "relaxed_in": "r²SCAN+rVV10", "starting_structure": "a measured one from the Crystallography Open Database"}, "values": {"filled_shells": {"C 2p": {"electrons_per_atom": 2.4, "centre_eV": -5.86, "lower_mark_eV": -10.4, "upper_mark_eV": -1.0}, "H 1s": {"electrons_per_atom": 0.6, "centre_eV": -4.84, "lower_mark_eV": -8.5, "upper_mark_eV": -3.0}, "N 2p": {"electrons_per_atom": 3.5, "centre_eV": -3.81, "lower_mark_eV": -9.4, "upper_mark_eV": -0.6}, "F 2p": {"electrons_per_atom": 5.2, "centre_eV": -6.57, "lower_mark_eV": -9.7, "upper_mark_eV": -3.8}}, "shares_within_0.3_eV_of_the_valence_band_top_percent": {"C 2p": 57, "N 2p": 25, "F 2p": 10, "H 1s": 1, "the rest": 7}, "shares_within_0.3_eV_of_the_conduction_band_bottom_percent": {"C 2p": 53, "N 2p": 37, "H 1s": 4, "F 2p": 2, "the rest": 4}, "shares_of_the_highest_filled_state_percent": {"C 2p": 60, "N 2p": 22, "F 2p": 12, "H 1s": 1, "the rest": 6}, "shares_of_the_lowest_empty_state_percent": {"C 2p": 55, "N 2p": 35, "H 1s": 4, "F 2p": 3, "the rest": 4}}, "ground_state": {"method": "r²SCAN+rVV10", "program": "our DFT code", "energy_above_hull_meV_per_atom": 363, "magnetic_order": "none"}, "notes_on_the_results": {"notes": ["What a shell has below the lowest energy that is counted, as in the 2s bands of N, O and F, is left out, so its count can be short. That limit may run through a band here, so the marks and centres of C 2p may depend on it.", "The remaining notes are on the crystal's structure and ground state.", "Its volume ends 6% smaller than in the measured structure from which it began. The calculation leaves out thermal and zero-point expansion."]}, "run_times": {"this_property": ["Our DFT code, r²SCAN+rVV10 single point with density of states (34 atoms, 80 k-points, 560-point k-mesh for the density of states): 68 s on 16 vCPUs (AMD EPYC)."]}}